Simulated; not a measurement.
{"formula": "CuMg2AlSe4", "space_group": "I-42m", "property": "band gap", "method": {"name": "HSE06, without phonons or spin–orbit coupling, but for the values that name the coupling", "program": "dft", "known_error": "In our tests on 80 compounds of Cu or Ag, HSE06 missed the measured gap by 0.35 eV on average, and was usually too narrow."}, "structure": {"cell": {"a": 5.767, "c": 11.495}, "sites": [["Cu", "2a", 0, 0, 0], ["Mg", "4d", 0, 0.5, 0.25], ["Al", "2b", 0, 0, 0.5], ["Se", "8i", 0.2457, 0.2457, 0.3844]], "relaxed_in": "r²SCAN", "starting_structure": "a calculated one from the Alexandria database"}, "values": {"band_gap_eV": 2.72, "gap_type": "direct", "valence_top_at": "Γ", "conduction_bottom_at": "Γ", "least_direct_gap_eV": 2.72, "band_gap_with_spin_orbit_eV": 2.7}, "ground_state": {"method": "r²SCAN", "program": "dft", "energy_above_hull_meV_per_atom": 18, "band_gap_eV": 1.94, "magnetic_order": "none"}, "notes_on_the_results": {"notes": ["The gap with spin–orbit coupling is HSE06's, less the 0.02 eV that the coupling takes from the gap in r²SCAN on this structure."]}, "run_times": {"this_property": ["HSE06 single point with band energies (8 atoms, 75 k-points, bands at 2 k-points): 67 s on 16 vCPUs (Intel Xeon).", "r²SCAN+SOC single point with band energies (8 atoms, 75 k-points, with a search for the band edges): 59 s on 16 vCPUs (AMD EPYC).", "Together these used 34 vCPU-minutes.", "Of these, the runs added for a study of the band edges with spin–orbit coupling used 16 vCPU-minutes."]}}